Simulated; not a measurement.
{"formula": "SnF2", "space_group": "P2_12_12_1", "property": "spin–orbit splittings at the band edges", "method": {"name": "r²SCAN with spin–orbit coupling", "program": "dft", "known_error": "In our tests on 11 semiconductors with no atom heavier than tellurium, r²SCAN's split-off energies were typically 5% under the measured ones (in Carrier and Wei, arXiv:cond-mat/0403409), while its gaps are usually too narrow, and its spin splittings have had only one test against measurement (Sakano et al., arXiv:1205.3005)."}, "notes": ["The bands, and so the gap, were made self-consistent with spin–orbit coupling, with no atom moved.", "Coordinates of k are in the reciprocal axes of the conventional cell.", "The remaining notes are on the crystal's structure and ground state.", "The gap of a halide in r²SCAN is typically 25 to 35% too narrow, by our tests."], "values": {"r²SCAN_gap_without_the_coupling_eV": 3.67, "r²SCAN_gap_with_the_coupling_eV": 3.64, "valence_top_at": "Γ", "conduction_bottom_at": "near k = (0.49, 0.49, 0)", "valence_spin_splitting_meV": 0, "valence_spin_splitting_coefficient_α_eV_Å": "under 0.05", "conduction_spin_splitting_meV": 0}, "structure": {"cell": {"a": 4.939, "b": 5.167, "c": 8.584}, "sites": [["Sn", "4a", 0.2445, -0.0006, 0.3773], ["F", "4a", 0.0441, 0.6249, 0.4698], ["F", "4a", 0.1036, 0.2633, 0.7159]], "relaxed_in": "r²SCAN", "starting_structure": "a calculated one from the Materials Project"}, "ground_state": {"method": "r²SCAN", "program": "dft", "energy_above_hull_meV_per_atom": 0, "magnetic_order": "none"}, "notes_on_the_results": {"notes": ["Without the coupling, neither edge is a threefold level that lies clear of the other bands, so no split-off energy is given.", "Spins at the valence edge: the band's two branches lie within 1 meV of each other. Near Γ they have no splitting that is linear in k, or one with a coefficient under 0.05 eV Å.", "Spins at the conduction edge: the band's two branches lie within 1 meV of each other. The edge lies 0.015 Å⁻¹ from the zone-boundary point k = (0.5, 0.5, 0), where time reversal makes them meet, and 1.3 meV lower than the band there. That is more than the splitting, so the edge has been moved by something else, and no Rashba coefficient describes it."]}, "run_times": {"this_property": ["r²SCAN+SOC single point with band energies (12 atoms, 48 k-points, with a search for the band edges): 2.9 min on 16 vCPUs (AMD EPYC)."]}}